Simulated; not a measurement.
{"step": "Si–O + H₂O → Si–OH + H–O", "site": "one of the stack's own Si–O bonds", "place": "0.8 Å into the amorphous SiO₂ from interface 2, amorphous InGaZnO₄ over amorphous SiO₂", "stack": "amorphous SiO₂ on amorphous InGaZnO₄ (model 2)", "series": ["the reactions of one bond (at Si142–O61, one of the stack's own Si–O bonds) in a stack of amorphous SiO₂ on amorphous InGaZnO₄ (model 2), by the reagent", "the step X–Y + H₂O → X–OH + H–Y (X and Y are the bond's own atoms), at the bonds of one interface in a stack of amorphous SiO₂ on amorphous InGaZnO₄ (model 2), at interface 2, amorphous InGaZnO₄ over amorphous SiO₂"], "model": "The clean cell has 245 atoms and is 11.0 × 11.0 Å in the plane. It repeats 14 Å of amorphous InGaZnO₄ and 13 Å of amorphous SiO₂, with no vacuum. The periodic stack has 14 Å of amorphous InGaZnO₄ and 13 Å of amorphous SiO₂, with two abrupt interfaces and no hydrogen. Both glasses were melted and quenched together, with walls to keep their cations from mixing, on the learned potential NEP89, and then annealed on the learned potential PET-MAD, while a restraint kept the layers from polarising along the normal. This one was chosen from 8 that r²SCAN relaxed, by their energies, gaps, built-in fields and odd coordinations. r²SCAN aged it by keeping whichever of 280 local disturbances lowered it, and relaxed its atoms and its period at a fixed area. It is one model of many possible local structures.", "method": "Plane-wave PAW DFT in our DFT code, with waves that fade out about a cutoff of 510 eV and end at 561, the one k-point (¼, ¼, ¼) and 0.01 eV of Gaussian smearing. A model of springs sketched routes for this step, with its possible partners and the sides from which they meet. PET-MAD and another learned potential followed those, and proposed 3 routes. The meta-GGA r²SCAN took a single point at each one's top, and relaxed the ends of each, with all atoms free in a fixed lattice. It ran a climbing-image nudged elastic band of five inner images on 2 of them, and the one with about the lowest top is given, with a preference for the named bonds and for low ends. The screened hybrid HSE06 then relaxed that route's ends and band again. The values in the double range-separated hybrid HISS are single points on HSE06's structures. The values in r²SCAN+rVV10 and the GGA RPBE are single points on r²SCAN's structures. The periodic images of each stage's fitted dipole are removed by this study's own model of layered dielectrics. Every functional's start, top and end were solved with a search for lower electronic states. This is one step at one site of one model, and another mechanism can be lower. The energies have no vibrations, tunnelling or temperature.", "known_errors": "Against 10 measured activation energies of H₂'s reaction with dangling bonds and of the H's loss, with zero-point terms, HSE06 was 0.35 eV off on average (16% of their size). That missed our marks, but beat predicting no change between like cases. The others' mean misses were: HISS 0.36 eV (17%), r²SCAN 0.39 eV (18%). At the Si and Ge of a channel, its barriers counted from H₂ in the gas were on average 0.33 eV too low (21%), and its energies to free an H atom 0.48 eV too high (18%). Some of the measured barriers count from H₂ dissolved in the oxide, which could move that first error by 0.1 eV (6%) either way. Those are all in Si, SiGe, SiC or SiO₂, and no other material's, passivant's or step's energy was checked. In 162 cases drawn at random, a wider search from another seed found a top over 0.1 eV lower in r²SCAN for 11, by up to 1.05 eV (65% of its barrier). In 124 cases, VASP's r²SCAN barrier on the same structures differed by 0.01 eV on average (0.9%).", "notes": ["In HSE06 and r²SCAN the program warned that an end may lie above its minimum, which would make the barrier from it too low.", "In HSE06 the path from the start has to climb at least 1.48 eV out of a well past the top, which is more than its barrier. So no rate is given that way.", "In HSE06 the path passes a well of at least 1.48 eV, so it is more than one step, and only one of its tops was climbed.", "In HSE06 the path dips at least 1.48 eV under its end on that side of the top, so the barrier from that dip is higher.", "In r²SCAN the path from the start has to climb at least 1.30 eV out of a well past the top, which is more than its barrier. So no rate is given that way.", "In r²SCAN the path passes a well of at least 1.30 eV, so it is more than one step, and only one of its tops was climbed.", "In r²SCAN the path dips at least 1.30 eV under its end on that side of the top, so the barrier from that dip is higher.", "In RPBE the top's final energy lies 0.12 eV under an end's, which stands for it."], "conventions": "The reaction energy is the end's less the start's. Each is this route's own local minimum, with the reactants or the products side by side, and their lowest form can lie well under it. Atoms keep their numbers in the clean stack, but for added ones and the site's own H, which follow those, and z runs across the layers. Each near atom is given in one periodic image, so a bond may cross the cell's edge. An IAO charge is an atom's charge in our DFT code's intrinsic atomic orbitals.", "bonds_in_HSE06": {"broken": ["Zn42–O176", "Zn47–O246", "O61–Si142", "O246–H248"], "formed": ["O61–H248", "Si142–O246"]}, "barrier_eV": {"HSE06": 1.14, "HISS": 1.33, "r²SCAN": 1.09, "r²SCAN+rVV10": 1.1, "RPBE": 0.8}, "reverse_barrier_eV": {"HSE06": 0.27, "HISS": 0.39, "r²SCAN": 0.17, "r²SCAN+rVV10": 0.17, "RPBE": 0.0}, "reaction_energy_eV": {"HSE06": 0.87, "HISS": 0.93, "r²SCAN": 0.92, "r²SCAN+rVV10": 0.93, "RPBE": 0.8}, "eV over the neutral site alone and H₂O in the gas": {"start": {"HSE06": 0.02, "HISS": -0.09, "r²SCAN": -0.28, "r²SCAN+rVV10": -0.51, "RPBE": 0.66}, "top": {"HSE06": 1.16, "HISS": 1.24, "r²SCAN": 0.81, "r²SCAN+rVV10": 0.59, "RPBE": 1.45}, "end": {"HSE06": 0.89, "HISS": 0.85, "r²SCAN": 0.64, "r²SCAN+rVV10": 0.42, "RPBE": 1.45}}, "agreement_of_the_functionals": {"spread_of_the_barrier": "0.53 eV, or 46% of HSE06's barrier", "all_give_the_reaction_energy_one_sign": true}, "paths": {"HSE06": {"distance_along_it_angstrom": [0.0, 2.15, 4.33, 7.71, 10.3, 13.45, 16.49], "uncorrected_energy_eV": [0.0, 0.19, 1.15, -0.61, 0.33, 0.82, 0.87], "lengths_angstrom": {"Zn42–O176": [2.07, 2.05, 2.04, 1.96, 1.95, 2.05, 3.33], "Zn47–O246": [2.03, 2.04, 2.1, 2.13, 3.76, 4.1, 3.18], "O61–Si142": [1.73, 1.71, 2.76, 3.98, 4.28, 3.43, 3.05], "O61–H248": [3.12, 2.65, 1.49, 1.05, 1.46, 1.03, 1.0], "Si142–O246": [3.41, 3.3, 3.48, 3.82, 2.62, 1.7, 1.69], "O246–H248": [0.98, 0.95, 1.01, 1.39, 1.01, 1.34, 2.42]}}, "r²SCAN": {"distance_along_it_angstrom": [0.0, 2.16, 4.2, 7.14, 9.71, 12.94, 15.71], "uncorrected_energy_eV": [0.0, 0.19, 1.1, -0.38, 0.3, 0.92, 0.92], "lengths_angstrom": {"Zn42–O176": [2.06, 2.05, 2.03, 1.97, 1.95, 2.05, 3.31], "Zn47–O246": [2.03, 2.04, 2.03, 2.46, 3.63, 4.08, 3.18], "O61–Si142": [1.73, 1.72, 2.78, 4.02, 4.29, 3.43, 3.06], "O61–H248": [3.12, 2.63, 1.55, 1.4, 1.46, 1.04, 0.99], "Si142–O246": [3.43, 3.31, 3.7, 3.73, 2.8, 1.71, 1.69], "O246–H248": [0.99, 0.96, 1.01, 1.07, 1.02, 1.34, 2.44]}}}, "hydrogen's_vibrations_in_r²SCAN": {"moving_atoms_with_all_others_held": ["H248"], "harmonic_modes_per_cm": {"start": [903, 1240, 3139], "top": [1050, 1275, 2740], "end": [801, 1076, 3026]}, "note": "The top's unstable mode needs atoms that are held here, so it isn't among these, and the top's zero-point term keeps a mode too many.", "zero_point_energy_to_add_eV": {"barrier": {"H": -0.013, "D": -0.009}, "reverse_barrier": {"H": 0.01, "D": 0.007}, "reaction_energy": {"H": -0.023, "D": -0.017}}}, "electrons_in_HSE06": {"gap of amorphous InGaZnO₄, eV": 2.62, "start": {"iao_charges": {"O246": -0.8, "H247": 0.37, "H248": 0.39, "O61": -0.95, "Si142": 1.74}}, "top": {"iao_charges": {"O246": -0.8, "H247": 0.39, "H248": 0.36, "O61": -1.04, "Si142": 1.78}}, "end": {"iao_charges": {"O246": -0.84, "H247": 0.38, "H248": 0.37, "O61": -0.9, "Si142": 1.75}}}, "ends_in_HSE06": {"start": [{"atom": "O246", "bonds_angstrom": {"H247": 0.965, "H248": 0.983, "Zn47": 2.031}, "bond_angles_degrees": [106.8, 114.5, 119.4]}, {"atom": "H247", "bonds_angstrom": {"O246": 0.965}}, {"atom": "H248", "bonds_angstrom": {"O246": 0.983}}, {"atom": "O61", "bonds_angstrom": {"Si148": 1.692, "Si142": 1.731, "Zn41": 2.267}, "bond_angles_degrees": [107.9, 110.0, 140.9]}, {"atom": "Si142", "bonds_angstrom": {"O176": 1.606, "O83": 1.61, "O64": 1.638, "O61": 1.731}, "bond_angles_degrees": [106.1, 106.3, 106.5, 107.3, 112.7, 117.2]}], "end": [{"atom": "O246", "bonds_angstrom": {"H247": 0.973, "Si142": 1.689}, "bond_angles_degrees": [107.5]}, {"atom": "H247", "bonds_angstrom": {"O246": 0.973}}, {"atom": "H248", "bonds_angstrom": {"O61": 0.995}}, {"atom": "O61", "bonds_angstrom": {"H248": 0.995, "Si148": 1.639, "Zn41": 2.062}, "bond_angles_degrees": [94.0, 122.7, 132.0]}, {"atom": "Si142", "bonds_angstrom": {"O176": 1.591, "O83": 1.608, "O64": 1.632, "O246": 1.689}, "bond_angles_degrees": [96.5, 106.2, 108.5, 111.8, 113.5, 118.3]}]}, "near_atoms_in_HSE06_angstrom": {"start": {"H248": [0.82, -1.43, -0.93], "O246": [1.15, -0.77, -0.28], "O61": [-0.98, 0.93, 0.04], "H247": [0.38, -0.25, 0.0], "Si148": [0.09, 2.12, -0.52], "O223": [1.38, 1.85, 0.45], "Zn41": [-1.08, 1.1, 2.3], "Ga9": [-0.87, -1.95, 1.65], "O83": [-1.83, -1.6, 0.08], "O199": [0.56, 1.85, -2.04], "Zn47": [2.35, -1.38, 1.24], "Si142": [-2.2, -0.15, -0.53], "O121": [0.81, -1.52, 2.35], "O67": [0.55, -2.61, -1.94], "O64": [-2.02, -0.24, -2.15], "O211": [1.44, -0.39, -3.0], "Si161": [2.96, 1.42, 0.17], "O103": [0.09, -3.44, 0.55], "O137": [3.59, 0.01, 0.76], "O125": [-0.66, 3.53, -0.37], "Si165": [1.03, -1.91, -3.33], "O176": [-3.6, 0.41, 0.02], "Si166": [0.59, -3.87, -0.91], "O123": [-2.95, 2.0, -1.98], "Zn43": [-3.7, 2.09, 1.16], "O139": [-2.4, 2.61, 2.56], "Si163": [-2.93, 0.79, -3.03], "O124": [-4.2, 3.45, -0.17], "Zn42": [-5.41, -0.28, 0.77]}, "top, those over 0.1 Å from the start": {"H248": [0.0, 0.0, 0.0], "O246": [0.61, -0.81, -0.01], "O61": [-0.95, 1.15, 0.12], "H247": [0.49, -1.3, -0.84], "Si148": [0.12, 2.23, -0.47], "O223": [1.46, 1.99, 0.46], "Zn41": [-1.1, 1.15, 2.11], "Ga9": [-0.85, -1.98, 1.55], "O83": [-2.04, -1.84, -0.03], "Zn47": [2.2, -1.36, 1.24], "Si142": [-2.77, -0.7, -0.82], "O121": [0.77, -1.64, 2.43], "O64": [-2.26, -0.42, -2.31], "O211": [1.47, -0.33, -2.92], "O137": [3.46, -0.01, 0.74], "O125": [-0.53, 3.7, -0.39], "O176": [-3.94, 0.15, -0.23], "Zn43": [-3.75, 1.97, 1.12], "Si163": [-3.04, 0.8, -3.12], "Zn42": [-5.6, -0.43, 0.8]}, "end, those over 0.1 Å from the start": {"H248": [-1.69, 1.65, -0.04], "O246": [-0.32, -0.34, -0.21], "O61": [-0.95, 2.17, 0.37], "H247": [0.21, -0.89, -0.81], "Si148": [0.34, 2.7, -0.48], "O223": [1.57, 2.2, 0.45], "Zn41": [-1.11, 1.2, 2.19], "Ga9": [-0.92, -1.92, 1.57], "O83": [-2.12, -2.01, -0.01], "O199": [0.61, 2.12, -1.96], "Zn47": [2.21, -1.55, 1.3], "Si142": [-1.94, -0.54, -0.63], "O67": [0.8, -2.26, -1.78], "O64": [-2.02, -0.37, -2.25], "O211": [1.23, -0.15, -3.06], "O103": [0.21, -3.28, 0.58], "O137": [3.26, -0.08, 0.72], "O125": [0.0, 4.26, -0.64], "Si165": [1.01, -1.71, -3.3], "O176": [-2.81, 0.54, 0.16], "Si166": [0.6, -3.63, -0.93], "O139": [-2.54, 2.69, 2.65], "Zn42": [-5.86, -0.47, 1.02]}}, "other_routes_in_r²SCAN": ["Its top lies 0.67 eV over the given one's."], "run_times": ["r²SCAN relaxation in our DFT code (245 atoms): 64 s on 16 vCPUs (AMD EPYC).", "r²SCAN single point with a search for lower states in our DFT code, 4 runs (245 to 248 atoms): 119 to 480 s each on 16 vCPUs (AMD EPYC, Intel Xeon).", "sketches of the reaction's routes from a model of springs: 4 s on 2 vCPUs (Intel Xeon).", "searches for saddles and their ends with a learned potential, and not DFT (248 atoms): 40 s on one shared H100.", "r²SCAN single point in our DFT code, 3 runs (248 atoms): 46 to 58 s each on 16 vCPUs (AMD EPYC, Intel Xeon).", "r²SCAN relaxation of a reaction's end in our DFT code, 8 runs (248 atoms): 108 to 350 s each on 16 vCPUs (AMD EPYC, Intel Xeon).", "search of the reaction's routes with the learned potential PET-MAD (248 atoms): 933 s on 16 vCPUs (Intel Xeon).", "r²SCAN elastic band in our DFT code, 2 runs (248 atoms): 689 to 1,446 s each on 16 vCPUs (AMD EPYC).", "HSE06 relaxation in our DFT code (245 atoms): 499 s on 16 vCPUs (AMD EPYC).", "HSE06 single point with a search for lower states in our DFT code, 4 runs (245 to 248 atoms): 34 to 37 s each on one H200.", "HSE06 relaxation of a reaction's end in our DFT code, 2 runs (248 atoms): 15 to 16 s each on one H200.", "HSE06 elastic band in our DFT code (248 atoms): 137 s on one H200.", "HISS single point with a search for lower states in our DFT code, 4 runs (245 to 248 atoms): 51 to 64 s each on one H200.", "RPBE single point with a search for lower states in our DFT code, 4 runs (245 to 248 atoms): 85 to 149 s each on 16 vCPUs (AMD EPYC, Intel Xeon).", "r²SCAN+rVV10 single point with a search for lower states in our DFT code, 4 runs (245 to 248 atoms): 113 to 188 s each on 16 vCPUs (AMD EPYC, Intel Xeon).", "r²SCAN displacements of hydrogen in our DFT code, 3 runs (248 atoms): 140 to 224 s each on 16 vCPUs (AMD EPYC, Intel Xeon)."]}